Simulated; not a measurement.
{"formula": "Ba2AgNpSe5", "space_group": "Cmc2_1", "property": "Mössbauer parameters", "of": {"nucleus": "237Np"}, "method": {"name": "r²SCAN+rVV10", "program": "dft", "known_error": "In our tests its isomer shifts missed 6 measured ones by 6 mm/s on average, of a range of 92."}, "notes": ["The parameters are for atoms at rest. They are calculated with harder PAW data than usual. Velocities are for the γ ray of 59.54 keV. The coupling is eQVzz, for the ground level's tabulated quadrupole moment Q of +3886 mb (Stone, IAEA, INDC(NDS)-0833, 2021).", "The isomer shift is against NpAl₂, from the density at the nucleus by a straight line that is fitted to the measured shifts of 6 sites. So few sites, of which only one is in a metal, make the known error itself unsure. The one of Np(VI) was missed by 16 mm/s when it was left out of the fit. We haven't compared this nucleus's calculated couplings with measured ones.", "Spin–orbit coupling is left out, which can move the gradients at and beside Np. In our tests it moved some heavy elements' by next to nothing, and Bi's in Bi₂Se₃ by over half.", "The gradients are those of the magnetic state, whose order, uneven filling of the orbitals or slight distortion can give a site a gradient or an asymmetry that the structure's symmetry forbids.", "The remaining notes are on the crystal's structure and ground state.", "A partly filled 5f shell has several states in r²SCAN, and a calculation can end in one that is up to 0.1 eV per atom above the lowest, with another gap and another ranking of the magnetic orders.", "The ground state's moments on neptunium are the spins alone, without the orbital moments that spin–orbit coupling brings. The real moments on neptunium, and their order, may be quite different, or they may vanish.", "r²SCAN puts the filled 5f levels of neptunium too high and the empty ones too low, so the real gap may be much wider than r²SCAN's.", "r²SCAN+rVV10 can choose the wrong magnetic order, or give one to a crystal that really has none."], "caution": "The crystal's structure or ground state is in some doubt; see the notes after the results.", "values": {"sites": {"Np": {"isomer_shift_mm_per_s": -6, "quadrupole_coupling_mm_per_s": null}}}, "structure": {"cell": {"a": 4.311, "b": 18.437, "c": 13.139}, "sites": [["Ag", "4a", 0, 0.0606, 0], ["Ba", "4a", 0, 0.3796, 0.1136], ["Ba", "4a", 0, 0.3856, 0.74], ["Np", "4a", 0, 0.2994, 0.4165], ["Se", "4a", 0, 0.003, 0.6731], ["Se", "4a", 0, 0.152, 0.4254], ["Se", "4a", 0, 0.1999, 0.0619], ["Se", "4a", 0, 0.2059, 0.7759], ["Se", "4a", 0, 0.4441, 0.3887]], "relaxed_in": "r²SCAN+rVV10", "starting_structure": "a calculated one from the Alexandria database"}, "ground_state": {"method": "r²SCAN+rVV10", "program": "dft", "energy_above_hull_meV_per_atom": 43, "magnetic_order": "antiferromagnetic"}, "notes_on_the_results": {"notes": ["At Np the calculation gives a quadrupole coupling eQVzz of +31.63 mm/s, from Vzz = +16.2 at 71° to its shortest bond (to Se) and η = 0.19, with Vzz in 10²¹ V/m².", "No quadrupole coupling is given as a value, since the f shell may be partly filled, and this calculation can't be relied on for which of its orbitals are filled.", "No hyperfine field is given, since at Np it usually comes mostly from the 5f electrons' orbital moment, which needs spin–orbit coupling.", "The remaining notes are on the crystal's structure and ground state.", "The ground state's band edges weren't searched for again with spin–orbit coupling, so its gap with that may be too wide."]}, "run_times": {"this_property": ["r²SCAN+rVV10 single point with electric field gradients (18 atoms, 80 k-points, spin-polarised, 800 eV cutoff): 19 min on 16 vCPUs (Intel Xeon)."]}}